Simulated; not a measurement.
{"material": "amorphous SiO₂/largely crystalline HfO₂ with an oxide layer of 75% La and 25% Rb", "family": "dipole layers between amorphous silica and largely crystalline hafnia", "design": {"dopant": "Rb", "codopant": "La", "share": 75}, "added_cations_1e14_per_cm2": {"La": 5.44, "Rb": 1.81}, "method": "Learned potentials made this structure. NEP89 quenched the two films, and PET-MAD relaxed them, and then, with every mass set to 25 u, melted the middle of the stack at 5000 K, held it at 3200 K for 4.5 ps, cooled it to 1400 K in 9 ps and then to 100 K, and relaxed it. r²SCAN at 500 eV (PAW, Γ point, dipole correction) then relaxed it for up to 12 steps, towards 0.12 eV/Å. Atoms tagged 0 stayed where the potentials put them, and those tagged 2 moved as one body. The undoped stacks' and crystalline oxides' values were calculated beforehand in the DFT code, with the same PAW files. A threshold shift is the vacuum step of a blank, which is the same stack with a layer of HfO₂, less this stack's.", "check_against_measurements": "This method missed its check: for six elements, differences between mean shifts were 0.32 V off, where 0.25 was allowed and predicting no change gives 0.44. That supports a large change's direction, and not its size. The other quantities are unchecked. No measured shift was compared for Rb.", "limits": "There is no silicon channel, gate metal or fixed charge, and the layer was put at the interface by hand. The potentials have no explicit long-range electrostatics. PET-MAD's energies favour large dipoles more than r²SCAN's do, so it probably exaggerates differences between layers. The slab's free faces can set its gap. The melt's height is fixed by an assumed volume for each oxide, which the added thickness mostly repeats.", "note": "This is one small glass. Its step scatters from glass to glass by 0.6 to 1.2 V, depending on the layer, so only the mean of many is a prediction. A state's shares are as the DFT code divides it among the atoms, and another division would give other shares.", "zero_of_the_shifts": "The blank only adds HfO₂ to HfO₂, which should shift nothing, yet its vacuum step lies 0.26 ± 0.05 V from that of the stack with no layer, for an unknown cause. So the zero of these shifts is unsure by about that much, and those from the blank were mostly more negative than the measured ones.", "threshold_shift_of_all_cells_V": {"mean": -1.153, "standard_error": 0.085, "cells": 126, "mean_from_the_stack_with_no_layer": -0.885}, "r2SCAN": {"vacuum_step_hafnia_less_silica_eV": -0.017, "slab_gap_eV": 3.9, "highest_filled_state_shares": {"O": 0.94, "Si": 0.02, "Hf": 0.01, "La": 0.02, "Rb": 0.0}, "lowest_empty_state_shares": {"O": 0.6, "Si": 0.38, "Hf": 0.0, "La": 0.01, "Rb": 0.01}, "threshold_shift_V": -1.25, "largest_force_left_eV_per_angstrom": 0.376, "dopants": {"La": {"effective_coordination_number": 5.15, "oxygen_bond_angstrom": 2.405, "share_of_its_oxygens_on_Si": 0.36, "share_of_its_oxygens_on_Hf": 0.6}, "Rb": {"effective_coordination_number": 8.37, "oxygen_bond_angstrom": 3.15, "share_of_its_oxygens_on_Si": 0.94, "share_of_its_oxygens_on_Hf": 0.11}}, "Si_O_Si_bridges": 42, "oxygens_on_one_Si": 12, "O_O_bonds": 0}, "structure_from_the_learned_potentials": {"cell_angstrom": [10.5, 10.5, 30.0], "elements": "O O Si O O O O O O Si Si O Si Si Si O O O Si O O O Si O O O Si Si O O Si O O O Si O Si O O Si O O O O O Si O Si O Si Si O O Si Si Si O O O O O Si O O O O Si Si O O O O Hf O O Hf Hf O O Hf O O O Hf O O O O O O O O O Hf O O O Hf Hf O O Hf O Hf O O Hf O Hf O Hf O O O Hf O Hf Hf O O O O O Hf Hf O Hf Hf Hf Hf O O O O O O Hf O O O O Hf O O La O La Rb O La O La O O O O La Rb La O O O", "tags": "011110111000001011111011111000010110111000100010011000110110111011010101211221211111222112112222112221111222212121111222221121121111112211222222111111111111111111", "positions_angstrom": [[4.499, 5.243, 8.276], [1.933, 2.9, 10.102], [5.798, 4.446, 12.153], [5.402, 6.759, 15.378], [2.172, 7.962, 12.058], [5.368, 9.921, 8.106], [7.073, 8.23, 12.866], [0.631, 2.711, 18.779], [2.883, 5.613, 14.116], [0.792, 3.009, 8.927], [7.914, 2.068, 6.652], [8.447, 5.785, 8.786], [2.76, 0.124, 5.912], [0.438, 2.083, 6.142], [7.723, 7.025, 9.564], [2.792, 8.955, 5.498], [6.557, 5.362, 13.192], [8.66, 8.34, 9.25], [4.322, 0.582, 12.798], [9.296, 6.657, 13.294], [0.874, 8.218, 9.808], [0.823, 3.657, 5.757], [3.749, 1.72, 15.676], [6.14, 1.057, 10.092], [10.006, 0.042, 9.911], [8.362, 1.376, 11.533], [2.006, 2.248, 11.627], [3.788, 9.513, 8.299], [1.086, 4.467, 8.208], [6.609, 2.054, 5.647], [2.963, 7.455, 6.329], [8.027, 6.602, 11.073], [4.731, 3.863, 6.022], [6.684, 3.322, 11.399], [4.764, 6.17, 9.608], [4.02, 1.155, 5.493], [3.188, 4.065, 13.801], [3.7, 1.073, 14.194], [5.854, 1.173, 12.634], [8.201, 5.135, 7.329], [9.337, 1.757, 5.899], [6.716, 5.608, 6.76], [0.53, 1.533, 11.833], [8.079, 3.522, 7.356], [2.84, 0.066, 7.531], [6.01, 0.874, 8.522], [3.372, 6.871, 10.068], [5.057, 2.26, 6.18], [9.622, 5.495, 6.558], [9.784, 1.394, 10.775], [6.766, 1.711, 11.436], [3.342, 8.028, 7.806], [1.396, 0.926, 5.452], [5.08, 5.308, 6.747], [2.424, 8.172, 10.498], [8.41, 7.598, 12.333], [7.493, 1.018, 7.843], [3.283, 1.285, 11.7], [5.167, 5.371, 10.953], [1.676, 6.366, 6.346], [6.106, 7.12, 9.293], [9.095, 9.169, 15.857], [9.917, 2.737, 9.801], [4.261, 6.503, 5.949], [3.278, 9.435, 9.859], [8.476, 0.148, 16.114], [0.707, 5.04, 6.696], [9.925, 8.936, 10.14], [0.707, 1.94, 7.724], [2.006, 3.386, 12.822], [5.08, 1.998, 7.793], [10.321, 9.291, 14.806], [9.088, 4.727, 23.009], [3.878, 2.566, 18.865], [2.034, 7.681, 16.39], [3.836, 2.14, 24.115], [7.336, 2.141, 24.117], [3.994, 7.717, 18.817], [5.585, 6.09, 24.49], [4.024, 6.368, 20.364], [5.67, 7.496, 20.736], [0.11, 0.028, 18.868], [4.093, 5.039, 18.841], [0.455, 6.71, 17.319], [0.332, 8.864, 22.733], [9.089, 3.285, 24.539], [3.836, 8.863, 22.73], [9.08, 7.634, 20.734], [7.374, 10.354, 18.741], [3.84, 6.141, 22.531], [9.691, 5.899, 18.677], [4.246, 10.38, 18.794], [7.33, 8.862, 22.732], [9.08, 9.976, 23.016], [7.334, 6.143, 22.531], [9.081, 0.841, 24.489], [5.292, 1.654, 16.2], [0.106, 6.367, 20.455], [5.584, 9.979, 23.019], [7.34, 3.613, 22.723], [2.085, 3.282, 24.533], [0.403, 1.288, 20.387], [5.616, 2.248, 20.811], [7.425, 6.35, 20.333], [9.048, 5.018, 20.912], [0.336, 6.144, 22.53], [5.588, 4.729, 23.008], [5.585, 0.844, 24.496], [0.333, 7.386, 24.119], [8.998, 10.247, 20.895], [3.834, 7.387, 24.119], [8.16, 2.926, 16.388], [9.08, 8.531, 24.544], [5.547, 5.002, 20.921], [2.268, 3.76, 19.165], [2.065, 5.314, 20.649], [9.148, 9.04, 19.216], [0.334, 2.14, 24.113], [2.084, 6.087, 24.486], [3.838, 3.611, 22.721], [2.084, 0.841, 24.486], [0.332, 0.892, 22.53], [9.053, 2.236, 20.381], [7.383, 1.122, 20.431], [7.331, 7.387, 24.12], [5.656, 10.186, 20.899], [7.127, 1.374, 16.883], [2.084, 9.974, 23.014], [5.66, 8.954, 19.294], [5.576, 3.657, 19.373], [1.687, 5.132, 17.718], [2.168, 2.413, 20.753], [2.148, 10.361, 20.756], [10.144, 6.062, 15.694], [3.842, 0.892, 22.532], [2.084, 8.53, 24.542], [3.829, 1.089, 20.418], [6.971, 2.334, 18.681], [7.332, 0.893, 22.533], [0.336, 3.612, 22.719], [5.581, 8.534, 24.548], [2.088, 4.726, 23.008], [9.084, 6.089, 24.488], [5.587, 3.287, 24.534], [9.035, 3.699, 18.462], [7.014, 5.023, 18.823], [0.913, 7.488, 14.038], [0.164, 1.719, 15.088], [9.799, 8.586, 17.259], [7.76, 6.023, 15.17], [4.37, 9.512, 12.751], [3.728, 6.046, 16.613], [7.377, 7.856, 18.887], [9.539, 8.649, 11.692], [4.516, 3.783, 12.906], [3.344, 3.336, 15.287], [4.962, 7.432, 13.214], [0.127, 5.404, 11.0], [2.159, 9.642, 18.012], [2.634, 1.011, 16.569], [7.922, 8.147, 15.533], [0.816, 7.825, 19.248]]}, "structure_after_r2SCAN": {"cell_angstrom": [10.5, 10.5, 30.0], "elements": "O O Si O O O O O O Si Si O Si Si Si O O O Si O O O Si O O O Si Si O O Si O O O Si O Si O O Si O O O O O Si O Si O Si Si O O Si Si Si O O O O O Si O O O O Si Si O O O O Hf O O Hf Hf O O Hf O O O Hf O O O O O O O O O Hf O O O Hf Hf O O Hf O Hf O O Hf O Hf O Hf O O O Hf O Hf Hf O O O O O Hf Hf O Hf Hf Hf Hf O O O O O O Hf O O O O Hf O O La O La Rb O La O La O O O O La Rb La O O O", "tags": "011110111000001011111011111000010110111000100010011000110110111011010101211221211111222112112222112221111222212121111222221121121111112211222222111111111111111111", "positions_angstrom": [[4.499, 5.243, 8.276], [1.949, 2.822, 10.079], [5.822, 4.485, 12.186], [5.297, 6.999, 15.272], [2.104, 8.156, 12.022], [5.368, 9.921, 8.106], [7.105, 8.164, 13.018], [0.725, 3.774, 18.918], [2.766, 5.891, 13.615], [0.792, 3.009, 8.927], [7.914, 2.068, 6.652], [8.447, 5.785, 8.786], [2.76, 0.124, 5.912], [0.438, 2.083, 6.142], [7.751, 7.04, 9.555], [2.792, 8.955, 5.498], [6.566, 5.42, 13.218], [8.673, 8.355, 9.199], [4.291, 0.645, 13.019], [9.406, 6.869, 13.33], [0.873, 8.253, 9.746], [0.823, 3.657, 5.757], [3.773, 2.283, 15.71], [6.107, 1.1, 10.082], [10.023, 0.082, 9.838], [8.339, 1.332, 11.484], [1.982, 2.244, 11.642], [3.788, 9.513, 8.299], [1.086, 4.467, 8.208], [6.609, 2.054, 5.647], [2.963, 7.455, 6.329], [8.076, 6.672, 11.077], [4.731, 3.863, 6.022], [6.682, 3.284, 11.524], [4.792, 6.184, 9.608], [4.02, 1.155, 5.493], [3.096, 4.33, 13.629], [3.919, 1.376, 14.378], [5.84, 1.027, 12.612], [8.201, 5.135, 7.329], [9.337, 1.757, 5.899], [6.716, 5.608, 6.76], [0.503, 1.526, 11.828], [8.079, 3.522, 7.356], [2.84, 0.066, 7.531], [6.01, 0.874, 8.522], [3.419, 6.923, 10.124], [5.057, 2.26, 6.18], [9.622, 5.495, 6.558], [9.772, 1.404, 10.752], [6.739, 1.676, 11.463], [3.342, 8.028, 7.806], [1.396, 0.926, 5.452], [5.08, 5.308, 6.747], [2.404, 8.231, 10.476], [8.441, 7.681, 12.322], [7.493, 1.018, 7.843], [3.226, 1.263, 11.884], [5.261, 5.37, 10.908], [1.676, 6.366, 6.346], [6.127, 7.144, 9.278], [8.825, 9.765, 16.038], [9.914, 2.757, 9.794], [4.261, 6.503, 5.949], [3.299, 9.468, 9.854], [8.181, 0.768, 16.256], [0.707, 5.04, 6.696], [9.926, 8.981, 10.079], [0.707, 1.94, 7.724], [1.951, 3.474, 12.727], [5.08, 1.998, 7.793], [9.95, 9.789, 14.854], [9.142, 5.946, 23.236], [3.933, 3.748, 19.063], [2.045, 8.661, 16.446], [3.89, 3.359, 24.342], [7.39, 3.36, 24.344], [4.051, 8.88, 19.038], [5.639, 7.308, 24.717], [4.082, 7.516, 20.619], [5.681, 8.69, 21.015], [0.125, 1.107, 19.045], [4.21, 6.223, 19.079], [0.557, 7.679, 17.451], [0.386, 10.082, 22.96], [9.143, 4.504, 24.766], [3.89, 10.081, 22.957], [9.155, 8.752, 20.786], [7.415, 11.472, 18.952], [3.894, 7.36, 22.758], [10.251, 6.572, 18.94], [4.283, 11.547, 19.08], [7.384, 10.08, 22.959], [9.134, 11.194, 23.243], [7.388, 7.362, 22.758], [9.135, 2.06, 24.716], [5.274, 2.445, 16.337], [0.201, 7.467, 20.664], [5.638, 11.198, 23.246], [7.394, 4.831, 22.95], [2.139, 4.501, 24.76], [0.461, 2.416, 20.562], [5.676, 3.453, 21.034], [7.454, 7.494, 20.582], [9.069, 6.236, 21.158], [0.39, 7.362, 22.757], [5.642, 5.948, 23.235], [5.638, 2.063, 24.723], [0.387, 8.605, 24.346], [9.021, 11.391, 21.098], [3.888, 8.606, 24.346], [8.197, 3.723, 16.476], [9.134, 9.75, 24.771], [5.626, 6.186, 21.137], [2.306, 4.926, 19.284], [2.155, 6.456, 20.856], [9.13, 10.183, 19.356], [0.388, 3.358, 24.34], [2.138, 7.306, 24.713], [3.892, 4.83, 22.948], [2.138, 2.059, 24.713], [0.386, 2.111, 22.757], [9.105, 3.379, 20.527], [7.428, 2.283, 20.648], [7.384, 8.605, 24.347], [5.736, 11.398, 21.144], [7.097, 2.243, 17.062], [2.138, 11.193, 23.241], [5.688, 10.119, 19.579], [5.658, 4.808, 19.574], [2.024, 6.188, 17.673], [2.205, 3.581, 20.929], [2.179, 11.529, 20.97], [10.134, 6.913, 15.933], [3.896, 2.111, 22.759], [2.138, 9.749, 24.769], [3.866, 2.305, 20.644], [6.946, 3.402, 18.814], [7.385, 2.111, 22.76], [0.39, 4.831, 22.946], [5.635, 9.752, 24.775], [2.142, 5.945, 23.235], [9.138, 7.308, 24.715], [5.641, 4.506, 24.761], [9.067, 4.67, 18.529], [7.162, 6.128, 19.064], [0.819, 8.135, 14.122], [0.124, 2.171, 15.215], [9.696, 9.434, 17.45], [7.71, 6.561, 15.129], [4.146, 9.585, 13.199], [3.943, 7.382, 16.979], [7.338, 8.972, 19.115], [9.496, 8.778, 11.64], [4.463, 3.904, 12.846], [3.178, 3.724, 15.138], [4.785, 7.441, 13.112], [0.432, 5.5, 11.297], [2.214, 10.646, 18.346], [2.653, 1.646, 16.652], [7.7, 8.64, 15.903], [0.928, 8.836, 19.366]]}, "run_times": ["melt and quench of 2 cells with the learned potential PET-MAD, 64 runs (162 atoms): 1,971 to 5,144 s each on 4 vCPUs (AMD EPYC, Intel Xeon).", "r²SCAN relaxation, 126 runs (162 atoms): 99 to 1,410 s each on 16 vCPUs (AMD EPYC, Intel Xeon).", "HSE06 single point, 4 runs (162 atoms): 381 to 1,614 s each on 16 vCPUs (AMD EPYC, Intel Xeon)."]}